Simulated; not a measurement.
{"material": "monolayer BiOI on Pt(110)", "family": "contacts to monolayer semiconductors", "design": {"channel": "BiOI", "contact": "Pt", "face": "(110)"}, "system": "monolayer BiOI on Pt(110)", "channel": "BiOI", "contact": "Pt", "contact_structure": "fcc", "contact_face": "(110)", "method": "One unstrained sheet on a slab of the contact, relaxed in r²SCAN+rVV10 by our DFT code, with 0.1 eV of Gaussian smearing, from a structure that the learned potential PET-MAD had chosen and relaxed. The Fermi level and the electrostatic potential are from r²SCAN+rVV10 single points in our DFT code. The work of separation is from r²SCAN+rVV10 single points on the whole and its two parts, in our DFT code. The free sheet's HSE06 band edges, from our DFT code, with spin–orbit shifts from HSE06 runs with and without the coupling in our DFT code, are placed by the electrostatic potential at the sheet's innermost atoms. The values are the cells' weighted mean. The sheet can shift the work function even of this contact's underside, so that is taken from a single point on each bare slab, with the contact's atoms left in place, in r²SCAN+rVV10 in our DFT code. The change in the vacuum level is counted from that bare underside too, so it includes any change that the sheet makes by moving the contact's top atoms. The check against measurements used spin–orbit shifts from r²SCAN+rVV10 in VASP, and wasn't repeated with the shifts that are used here.", "check_against_measurements": {"summary": "Against published spectra of 18 monolayers on clean conductors (such as those of Bruix et al.), hole barriers were 0.20 eV off (root mean square, and 0.64 at worst), and the change from one channel to another 0.13 eV off, while three monolayer transistors' electron barriers (Xing et al. and Liu et al.) were 0.16 to 0.63 eV under the calculated ones. The change from one contact to another is much less sure: in those spectra it was 0.23 eV off, no better than predicting no change (0.20), and in devices, mostly of thicker flakes that were calculated as one sheet, it was 0.34 eV off against 0.42, a gain that rests on one laboratory's series, with only 5 of 14 large calculated changes measured at half their size or more. One more measured contact gave no result, as its relaxation didn't settle. A later comparison, with one spectrum each of MoSSe, WSSe, PtTe₂, phosphorene, arsenene and PbI₂ (such as that of Sakano et al.), was worse: their hole barriers were 0.38 eV off (0.73 for phosphorene), and a change of channel 0.41 eV, against 0.73 for predicting none. Beyond those, only the dichalcogenides of Mo and W, PtSe₂, InSe and GaSe were compared. The other properties, the metallic compounds and most of the other contacts weren't.", "properties": {"electron barrier": {"bar": "missed, with an error of 0.23 eV in a change of contact in spectra, against 0.20 for predicting no change, though it met the bar in devices and, over all the spectra, for a change of channel", "least_change_taken_as_resolved": "0.45 eV"}, "hole barrier": {"bar": "missed, with an error of 0.23 eV in a change of contact in spectra, against 0.20 for predicting no change, though it met the bar in devices and, over all the spectra, for a change of channel", "least_change_taken_as_resolved": "0.45 eV"}}, "failed": {"a barrier's change between two contacts, against spectra": "an error in a change of 0.23 eV, against a bar of 0.40 and 0.20 for predicting no change, though it beat that against devices"}}, "limits": "This is an ideal, clean and static contact to an undoped sheet, unlike a metal that is evaporated straight onto one. The free sheet's edges are moved rigidly, which leaves out the contact's screening of the gap and the mixing of their states. Barriers read from transistors can be far lower. Only pure Fe, Co and Ni have spin, and no charge density wave is looked for, though a contact's free top layer can relax into one. A thin slab's work function and the change in its vacuum level swing with its thickness, and the sheet can settle differently on each slab. Here the two slabs' changes are 0.19 eV apart (3.4% of the work function).", "caution": "Some of these results are doubtful; see the notes after them.", "definitions": "The electron barrier is the sheet's conduction edge less the Fermi level, and the hole barrier the Fermi level less its valence edge. The spacing is between the two facing planes of atoms. The work of separation parts the two without letting either relax.", "free_sheet": {"structure": "matlockite type", "lattice_A": [3.984, 3.984], "ionisation_energy_eV": 6.767, "electron_affinity_eV": 4.824}, "values": {"electron_barrier_eV": -0.43, "hole_barrier_eV": 2.373, "work_function_of_slab_underside_eV": 5.473, "vacuum_level_change_on_adding_sheet_eV": -1.052, "rigid_work_of_separation_J_per_m2": 0.903, "spacing_between_outer_planes_A": 2.495}, "cells": [{"contact_thickness": "6 planes", "contact_strains": [0.0152, -0.0429], "area_A2": 31.75, "weight": 0.5, "values": {"electron_barrier_eV": -0.442, "hole_barrier_eV": 2.385, "work_function_of_slab_underside_eV": 5.555, "vacuum_level_change_on_adding_sheet_eV": -1.145, "rigid_work_of_separation_J_per_m2": 0.893, "spacing_between_outer_planes_A": 2.492}, "largest_force_eV_per_A": 0.021, "structure_from_learned_potential": {"cell_A": [[3.984, 0.0, 0.0], [0.0, 7.969, 0.0], [0.0, 0.0, 29.809]], "symbols": ["Bi", "I", "Bi", "O", "O", "I", "Bi", "I", "Bi", "O", "O", "I", "Pt", "Pt", "Pt", "Pt", "Pt", "Pt", "Pt", "Pt", "Pt", "Pt", "Pt", "Pt", "Pt", "Pt", "Pt", "Pt", "Pt", "Pt"], "positions_A": [[3.949, 7.961, 20.941], [5.943, 9.942, 22.809], [5.939, 9.956, 18.504], [3.95, 9.955, 19.699], [5.942, 7.958, 19.69], [3.951, 7.966, 16.586], [3.949, 11.946, 20.944], [5.943, 13.931, 22.81], [5.939, 13.932, 18.504], [3.95, 13.928, 19.697], [5.942, 11.943, 19.697], [3.955, 11.952, 16.381], [0.001, 0.008, 13.947], [0.004, 2.67, 13.983], [0.004, 5.316, 13.984], [1.993, 6.641, 12.649], [1.993, 1.339, 12.652], [1.995, 3.99, 12.645], [0.0, 5.313, 11.228], [0.0, 0.0, 11.228], [0.0, 2.656, 11.228], [1.992, 3.984, 9.742], [1.992, 6.641, 9.742], [1.992, 1.328, 9.742], [0.0, 2.656, 8.248], [0.0, 5.313, 8.248], [0.0, 0.0, 8.248], [1.992, 1.328, 7.0], [1.992, 3.984, 7.0], [1.992, 6.641, 7.0]]}, "structure_after_dft": {"cell_A": [[3.984, 0.0, 0.0], [0.0, 7.969, 0.0], [0.0, 0.0, 29.809]], "symbols": ["Bi", "I", "Bi", "O", "O", "I", "Bi", "I", "Bi", "O", "O", "I", "Pt", "Pt", "Pt", "Pt", "Pt", "Pt", "Pt", "Pt", "Pt", "Pt", "Pt", "Pt", "Pt", "Pt", "Pt", "Pt", "Pt", "Pt"], "positions_A": [[3.948, 7.96, 20.805], [5.942, 9.948, 22.657], [5.94, 9.966, 18.373], [3.949, 9.961, 19.584], [5.941, 7.96, 19.566], [3.947, 7.961, 16.562], [3.948, 11.945, 20.826], [5.942, 13.941, 22.657], [5.94, 13.924, 18.373], [3.949, 13.929, 19.584], [5.941, 11.945, 19.584], [3.95, 11.946, 16.398], [-0.0, -0.002, 13.965], [-0.0, 2.649, 13.999], [-0.0, 5.315, 13.999], [1.991, 6.63, 12.705], [1.991, 1.336, 12.705], [1.992, 3.983, 12.702], [0.0, 5.313, 11.248], [0.0, 0.0, 11.248], [0.0, 2.656, 11.248], [1.992, 3.984, 9.858], [1.992, 6.641, 9.858], [1.992, 1.328, 9.858], [0.0, 2.656, 8.343], [0.0, 5.313, 8.343], [0.0, 0.0, 8.343], [1.992, 1.328, 7.127], [1.992, 3.984, 7.127], [1.992, 6.641, 7.127]]}}, {"contact_thickness": "7 planes", "contact_strains": [0.0152, -0.0429], "area_A2": 31.75, "weight": 0.5, "values": {"electron_barrier_eV": -0.417, "hole_barrier_eV": 2.36, "work_function_of_slab_underside_eV": 5.39, "vacuum_level_change_on_adding_sheet_eV": -0.958, "rigid_work_of_separation_J_per_m2": 0.912, "spacing_between_outer_planes_A": 2.499}, "largest_force_eV_per_A": 0.025, "structure_from_learned_potential": {"cell_A": [[3.984, 0.0, 0.0], [0.0, 7.969, 0.0], [0.0, 0.0, 31.159]], "symbols": ["Bi", "I", "Bi", "O", "O", "I", "Bi", "I", "Bi", "O", "O", "I", "Pt", "Pt", "Pt", "Pt", "Pt", "Pt", "Pt", "Pt", "Pt", "Pt", "Pt", "Pt", "Pt", "Pt", "Pt", "Pt", "Pt", "Pt", "Pt", "Pt", "Pt"], "positions_A": [[3.4, 1.333, 22.293], [5.393, 3.321, 24.159], [5.384, 3.32, 19.852], [3.402, 3.318, 21.047], [5.395, 1.33, 21.045], [3.479, 1.33, 17.764], [3.402, 5.318, 22.29], [5.393, 7.303, 24.159], [5.385, 7.311, 19.85], [3.402, 7.311, 21.047], [5.393, 5.314, 21.041], [3.382, 5.314, 17.938], [0.005, 0.013, 15.387], [0.006, 2.663, 15.388], [-0.012, 5.322, 15.348], [1.977, 6.654, 14.09], [1.995, 1.335, 14.08], [1.978, 3.984, 14.09], [0.0, 5.313, 12.622], [0.0, 0.0, 12.622], [0.0, 2.656, 12.622], [1.992, 3.984, 11.172], [1.992, 6.641, 11.172], [1.992, 1.328, 11.172], [0.0, 2.656, 9.757], [0.0, 5.313, 9.757], [0.0, 0.0, 9.757], [1.992, 1.328, 8.219], [1.992, 3.984, 8.219], [1.992, 6.641, 8.219], [0.0, 0.0, 7.0], [0.0, 2.656, 7.0], [0.0, 5.313, 7.0]]}, "structure_after_dft": {"cell_A": [[3.984, 0.0, 0.0], [0.0, 7.969, 0.0], [0.0, 0.0, 31.159]], "symbols": ["Bi", "I", "Bi", "O", "O", "I", "Bi", "I", "Bi", "O", "O", "I", "Pt", "Pt", "Pt", "Pt", "Pt", "Pt", "Pt", "Pt", "Pt", "Pt", "Pt", "Pt", "Pt", "Pt", "Pt", "Pt", "Pt", "Pt", "Pt", "Pt", "Pt"], "positions_A": [[3.439, 1.329, 22.191], [5.44, 3.325, 24.022], [5.42, 3.308, 19.738], [3.448, 3.314, 20.949], [5.44, 1.33, 20.953], [3.499, 1.327, 17.781], [3.439, 5.314, 22.171], [5.439, 7.303, 24.022], [5.42, 7.319, 19.738], [3.448, 7.313, 20.95], [5.44, 5.314, 20.936], [3.453, 5.314, 17.919], [-0.013, 0.0, 15.353], [-0.011, 2.661, 15.356], [-0.016, 5.314, 15.344], [1.978, 6.648, 14.098], [1.987, 1.33, 14.089], [1.979, 3.98, 14.098], [0.0, 5.313, 12.633], [0.0, 0.0, 12.633], [0.0, 2.656, 12.633], [1.992, 3.984, 11.221], [1.992, 6.641, 11.221], [1.992, 1.328, 11.221], [0.0, 2.656, 9.832], [0.0, 5.313, 9.832], [0.0, 0.0, 9.832], [1.992, 1.328, 8.321], [1.992, 3.984, 8.321], [1.992, 6.641, 8.321], [0.0, 0.0, 7.107], [0.0, 2.656, 7.107], [0.0, 5.313, 7.107]]}}], "notes_on_the_results": {"notes": ["in the slab's own method the sheet's conduction edge lies at −0.27 eV from the Fermi level, so with 0.1 eV of smearing electrons enter that band and hold the Fermi level there; the electron barrier uses HSE06's edge with its spin–orbit shift, which lies at −0.16 eV from that one", "a negative electron barrier means that there is none, and its size is overstated, by up to 0.16 eV, since in the slab's own method, which has no spin–orbit coupling, that band begins to fill so much later", "some of the sheet's atoms lie about a bond's length from the contact's, so mixed states may lie in its gap"]}, "run_times": ["starting structure from the learned potential PET-MAD, 2 runs (30 to 33 atoms): 27 to 29 s each on 16 vCPUs (AMD EPYC).", "r²SCAN+rVV10 relaxation in our DFT code, 2 runs (30 to 33 atoms): 99 to 210 s each on 16 vCPUs (AMD EPYC, Intel Xeon).", "r²SCAN+rVV10 single point in our DFT code, 2 runs (30 to 33 atoms): 110 to 201 s each on 16 vCPUs (Intel Xeon).", "r²SCAN+rVV10 single points on the whole and its two parts in our DFT code, 2 runs (30 to 33 atoms): 65 to 67 s each on 16 vCPUs (AMD EPYC).", "single point in r²SCAN+rVV10, in our DFT code, 2 runs (18 to 21 atoms): 106 to 117 s each on 8 vCPUs (Intel Xeon).", "HSE06 run on the free sheet of BiOI for its spin–orbit shifts, without the coupling, started from r²SCAN, in our DFT code (6 atoms): 30 s on 16 vCPUs (Intel Xeon).", "HSE06 run on the free sheet of BiOI for its spin–orbit shifts, with the coupling, started from r²SCAN, in our DFT code (6 atoms): 369 s on 16 vCPUs (Intel Xeon)."]}